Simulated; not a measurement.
{"formula": "Rb2B2P2O9", "space_group": "P-1", "property": "electric field gradients and quadrupole couplings", "method": {"name": "r²SCAN", "program": "dft", "known_error": "In our tests on 74 crystals, 83 quadrupole couplings of various elements lay typically 10% from the measured ones, and within 25% four times in five, though small ones can be far off."}, "notes": ["The gradients are for atoms at rest. Vzz is the tensor's principal value of largest size. A coupling is the size of eQVzz/h, for the isotope's tabulated quadrupole moment Q (Stone, IAEA, INDC(NDS)-0833, 2021). A site's number counts its element's sites in the structure's order.", "The remaining notes are on the crystal's structure and ground state.", "The gap in r²SCAN is typically 20 to 30% too narrow, by our tests."], "structure": {"cell": {"a": 4.49, "b": 6.31, "c": 7.71, "alpha": 94.3, "beta": 106.47, "gamma": 108.59}, "sites": [["Rb", "2i", 0.2251, 0.7901, 0.6513], ["B", "2i", 0.1535, 0.22, 0.9769], ["P", "2i", 0.3728, 0.6463, 0.2036], ["O", "1a", 0, 0, 0], ["O", "2i", 0.0513, 0.7043, 0.1755], ["O", "2i", 0.259, 0.3821, 0.1549], ["O", "2i", 0.4123, 0.272, 0.6006], ["O", "2i", 0.4688, 0.2405, 0.9364]], "relaxed_in": "r²SCAN", "starting_structure": "a guess, made by putting other elements into another crystal's structure, and relaxing or resizing it with learned potentials"}, "values": {"sites": {"Rb": {"Vzz_1e21_V_per_m2": 4.96, "asymmetry": 0.27, "isotope": "87Rb", "quadrupole_coupling_size_MHz": 16.0, "highest_NQR_line_MHz": 8.1}, "B": {"Vzz_1e21_V_per_m2": -0.66, "asymmetry": 0.19, "Vzz_axis": "towards a neighbouring O", "isotope": "11B", "quadrupole_coupling_size_MHz": 0.644, "highest_NQR_line_MHz": 0.324}, "P": {"Vzz_1e21_V_per_m2": -4.61, "asymmetry": 0.04}, "O1": {"Vzz_1e21_V_per_m2": 13.5, "asymmetry": 0.05, "isotope": "17O", "quadrupole_coupling_size_MHz": 8.37, "highest_NQR_line_MHz": 2.51}, "O2": {"Vzz_1e21_V_per_m2": 12.1, "asymmetry": 0.39, "isotope": "17O", "quadrupole_coupling_size_MHz": 7.46, "highest_NQR_line_MHz": 2.18}, "O3": {"Vzz_1e21_V_per_m2": 11.8, "asymmetry": 0.35, "isotope": "17O", "quadrupole_coupling_size_MHz": 7.32, "highest_NQR_line_MHz": 2.15}, "O4": {"Vzz_1e21_V_per_m2": 7.77, "asymmetry": 0.05, "isotope": "17O", "quadrupole_coupling_size_MHz": 4.81, "highest_NQR_line_MHz": 1.44}, "O5": {"Vzz_1e21_V_per_m2": 11.9, "asymmetry": 0.31, "isotope": "17O", "quadrupole_coupling_size_MHz": 7.36, "highest_NQR_line_MHz": 2.17}}}, "ground_state": {"method": "r²SCAN", "program": "dft", "energy_above_hull_meV_per_atom": 0, "magnetic_order": "none"}, "notes_on_the_results": {"notes": ["By Löwdin's projections, B's p orbital along the axis of Vzz holds 0.61 electrons, and the two across it 0.58 each on average. These counts move charge from anions to cations, so they compare only between sites with like neighbours, and to about 0.03 electron. In our tests an imbalance of under 0.2 electron followed the gradient poorly."]}, "run_times": {"this_property": ["r²SCAN single point with electric field gradients (15 atoms, 224 k-points): 6 s on 16 vCPUs (Intel Xeon).", "r²SCAN single point (15 atoms, 224 k-points): 14 s on 16 vCPUs (Intel Xeon).", "Together these used 5.3 vCPU-minutes."]}}